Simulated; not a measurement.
{"formula": "VCr3Ir4", "space_group": "I4/mmm", "property": "plasma frequency and Fermi velocity", "method": {"name": "r²SCAN", "program": "The DFT code and BoltzTraP2 26.3.1", "known_error": "In our tests on 28 metals, its plasma frequencies missed the measured ones by 13% in the median and were mostly too high, most of all in the magnets Fe and FeSn, at 1.7 and 2.6 times the measured."}, "notes": ["BoltzTraP2 interpolated the bands from 11305 irreducible k-points. The sums over the Fermi surface are at 300 K, without spin–orbit coupling. The plasma frequency is Drude's, unscreened. All electrons are taken to have one mean free path λ, which isn't calculated. Correlations that make electrons heavier are left out.", "These are the figures of the magnetic order that is given, and can change much with that order.", "The remaining notes are on the crystal's structure and ground state.", "r²SCAN puts the magnetic metals Cr, Fe and Co too low in energy beside many of their compounds, so one that has been made can seem unstable, most of all where that element is among its competing phases.", "r²SCAN can give a metal moments that are too large, or that the real one lacks, and can choose the wrong order.", "r²SCAN's large moments on Cr made several metals' volumes over 5% too large in our tests."], "values": {"plasma_frequency_eV": 4.25, "rms_fermi_velocity_1e5_m_per_s": 3.5, "resistivity_times_mean_free_path_1e-16_ohm_m2": 10.5, "lowest_plasma_frequency_eV": 3.55, "highest_plasma_frequency_eV": 4.55, "resistivity_times_mean_free_path_along_best_axis_1e-16_ohm_m2": 8.89, "resistivity_times_mean_free_path_along_worst_axis_1e-16_ohm_m2": 16.5}, "structure": {"cell": {"a": 3.879, "c": 14.556}, "sites": [["V", "2a", 0, 0, 0], ["Cr", "2b", 0, 0, 0.5], ["Cr", "4e", 0, 0, 0.25], ["Ir", "8g", 0, 0.5, 0.1215]], "relaxed_in": "r²SCAN", "starting_structure": "a calculated one from the Alexandria database"}, "ground_state": {"method": "r²SCAN", "program": "dft", "energy_above_hull_meV_per_atom": 15, "magnetic_order": "antiferromagnetic"}, "notes_on_the_results": {"notes": ["The plasma frequency is 4.55 eV in the ab plane and 3.55 along c, with a root mean square of 4.25. On their own k-mesh, these sums have 0.77 states per eV and atom at the Fermi level.", "The resistivity times λ is 8.89 × 10⁻¹⁶ Ω m² in the ab plane and 16.5 along c, with a harmonic mean of 10.5."]}, "run_times": {"this_property": ["r²SCAN single point with band energies, 63 runs (16 atoms, 392 k-points, spin-polarised): from 27 s (bands at 45 k-points) to 2.5 min (bands at 333 k-points) on 16 vCPUs, summing to 69 min.", "BoltzTraP2, band interpolation and Boltzmann transport, 5 runs (16 atoms): from 5 s (40 bands, 45 irreducible k-points) to 29 s (42 bands, 1,530 irreducible k-points) on 4 vCPUs (Intel Xeon), summing to 65 s.", "BoltzTraP2, band interpolation and Boltzmann transport, 2 runs (16 atoms, 42 bands): 1.8 min (4,200 irreducible k-points) and 12 min (11,305 irreducible k-points) on 32 vCPUs (AMD EPYC).", "Together these used 26 vCPU-hours."]}}